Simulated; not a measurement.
{"fragment": "CCHCHCCHC", "formula": "C6H3", "covered_by": "I*, 3 in the cell, or 3.0 a nm²", "face": "Rh(111)", "about": "Part of a network of reactions for the thermal atomic layer deposition of Rh on itself. The slab was cut from the crystal at rev-vdW-DF2's lattice (a = 3.811 Å), and is 6.6 Å thick, with its lowest 50% of atoms held. In rev-vdW-DF2's tests of this slab with Cl, CO and an adatom, a finer k-mesh than the energies' moved an energy of adsorption by up to 0.01 eV (0.6%), a wider cell (where the site was the same) by 0.04 eV (2.1%), and more held layers by 0.06 eV (3.0%), where the percentages are of those energies' mean size. The clean slab has no moment in rev-vdW-DF2, but r²SCAN+rVV10 has a magnetic state that is 3 meV an atom lower, which isn't used.", "method": "Plane-wave PAW DFT in our DFT code. rev-vdW-DF2 made the structures and vibrations, from starts that learned potentials proposed, and r²SCAN+rVV10, optB88-vdW and RPBE are single points on those structures. optB88-vdW is close kin to rev-vdW-DF2, so their agreement shows little. RPBE has no dispersion, so it binds large fragments too weakly, to the slab and to each other. A star marks what is adsorbed. Energies are electronic, with no zero-point energy unless they say so. PET-MAD ran with D3 dispersion. The slab is Rh64, with its lowest 32 atoms held, in a cell of 1.01 nm² by 25 Å, with a dipole correction. Its k-mesh is 2×2 shifted for structures and 3×3 shifted for energies, which are extrapolated from a Gaussian smearing of 0.2 eV. Each energy had a search for lower electronic states. rev-vdW-DF2's also tested for a magnet, and the other methods have spin only where it found one. In a bond or a structure the slab's atoms are marked (s) and the layer's (l), and z is from the slab's highest atom under the layer alone. Atoms count as bonded within 1.22 times the sum of their covalent radii plus 0.1 Å, and hollows of different stacking aren't told apart. Wavenumbers are with the slab held still, so by the reduced mass the stretch of a bond to one of its atoms is too low, by up to about half where that atom is much the lighter. The layer is held still too, so the stretch of a heavy atom's bond to one of its light atoms can be several times too low. The layer's copies are spectators, and whatever the equation names is added to them. Every structure has that same count, which stay whole on the slab but are arranged anew, and its energy is taken against the layer alone, as its own search arranged it, which needn't be the lowest way. What is added can squeeze the spectators into the rest of a small cell, which can cost more than on a wide face at this coverage. Only a metal atom that is added, bare or in a complex, may bond to spectators, and not if one of its ligands is their like. Any other bond to one counts as another species, and so as another step. Whether such a layer would form, or last at a process's temperature, isn't tested here.", "the_layer_alone_in_rev-vdW-DF2": {"copies_by_their_bonds": {"I to 3 Rh": 3}}, "known_errors": ["Against 9 binding energies of H, O and small molecules on Ru, Rh and Ir, derived from measurements, the mean absolute error was 0.33 eV (29% of the mean size) in rev-vdW-DF2, 0.49 (43%) in r²SCAN+rVV10, 0.33 (29%) in optB88-vdW and 0.29 (25%) in RPBE. In rev-vdW-DF2, all of them were too strong. RPBE's error is mostly that of NH₃ and two alkanes, which it binds too weakly or not at all. In rev-vdW-DF2, 7 differences between them of over 0.2 eV (0.61 on average) were 25% off, and 100% had the right sign. So rev-vdW-DF2 missed our pass mark (0.2 eV and 25%, with differences under 50% off and 85% right in sign). Trends between faces are barely tested. No measured case had a halogen, a precursor or a large ligand, or was on Mo or a compound.", "That check is of clean faces. Among spectators only two values were checked, water's binding among O on Ru and CO's barrier to burning among O on Rh (with 0.44 of a layer, against the measured 0.5), and the mean absolute error was 0.18 eV (20% of the mean size) in rev-vdW-DF2, 0.33 (37%) in r²SCAN+rVV10, 0.18 (21%) in optB88-vdW and 0.27 (30%) in RPBE. These are too few for a pass.", "A lower arrangement may exist. A fragment that is no step's reactant has seldom had such a start.", "Of 161 random states and tops on covered faces, a search twice as long from another seed found one lower by over 0.1 eV for 29 (18%), by 1.12 eV at most, and only a higher one for 25. It found one for 1 of the 2 that had none.", "In 14 random cases with no spin in the narrower cells, VASP's r²SCAN+rVV10 gave the saddles' heights over their two ends within 0.008 eV of this program's on average (1.0% of their mean size), and 0.04 eV at worst."], "search": "The learned potential PET-MAD relaxed 72 starts, and then 32 changes to the lowest. Some were set aside, as it broke up (21 starts); it bonded to a spectator (5 starts). Another learned potential relaxed the lowest again. DFT relaxed 5 of the proposed structures.", "reaction": "6 CH4(g) → CCHCHCCHC* + 10.5 H2(g)", "its_energy_eV": {"covered": {"rev-vdW-DF2": 6.64, "r²SCAN+rVV10": 7.34, "optB88-vdW": 6.73, "RPBE": 8.77, "range": "2.13 eV, 29% of their mean size (0.70 eV without RPBE)", "signs": "agree"}, "clean": {"rev-vdW-DF2": 6.13, "r²SCAN+rVV10": 6.71, "optB88-vdW": 6.37, "RPBE": 8.33}}, "rise_from_the_clean_face_eV": {"rev-vdW-DF2": 0.51, "r²SCAN+rVV10": 0.63, "optB88-vdW": 0.36, "RPBE": 0.44, "range": "0.27 eV, 56% of their mean size (0.27 eV without RPBE)", "signs": "agree"}, "in_rev-vdW-DF2": {"bonded": "C to 3 Rh (×2); C to 1 Rh (×2)", "bonded_on_the_clean_face": "C to 3 Rh (×3); C to 1 Rh (×3)", "bonds_to_the_slab_Å": {"C1–Rh(s)": [1.93, 1.96, 2.0], "C2–Rh(s)": [2.37], "C4–Rh(s)": [2.02], "C9–Rh(s)": [1.97, 1.98, 2.02]}, "own_bonds_Å": {"C1–C2": 1.43, "C2–H3": 1.1, "C2–C4": 1.42, "C4–C5": 1.42, "C5–H6": 1.1, "C5–C7": 1.39, "C7–H8": 1.09, "C7–C9": 1.42}, "bader_charge_e": -0.68, "bader_charges_e": {"C1": -0.32, "C2": -0.05, "H3": 0.05, "C4": -0.11, "C5": -0.0, "H6": 0.03, "C7": -0.01, "H8": 0.06, "C9": -0.32}, "work_function_eV": {"the_layer_alone": 4.59, "with_it": 4.25}, "wavenumbers_cm-1": "82 165 223 293 373 405 434 460 485 528 546 622 724 749 801 869 1037 1093 1126 1134 1219 1297 1396 1405 2986 3041 3080", "to_the_nearest_spectators_Å": ["C1–I(l) 3.56", "C2–I(l) 3.93", "C4–I(l) 4.34"], "structure_Å": "C1 0.00 0.00 1.18; C2 -0.59 -0.82 2.20; H3 -1.08 -0.38 3.08; C4 -0.42 -2.22 2.05; C5 -0.56 -3.19 3.08; H6 -0.78 -2.91 4.11; C7 -0.35 -4.50 2.68; H8 -0.40 -5.36 3.35; C9 -0.08 -4.64 1.29; Rh(s) 1.35 -0.65 -0.04; Rh(s) -0.04 1.68 0.17; Rh(s) -1.46 -0.66 0.00; Rh(s) -0.07 -2.93 0.20; Rh(s) -1.45 -5.30 0.02; Rh(s) 1.30 -5.28 0.05; I(l) -0.02 3.41 2.22; I(l) -4.10 0.96 2.17; I(l) 3.92 -2.13 2.19"}, "run_times": ["a search for a fragment's layers with the learned potential PET-MAD (74 atoms): 710 s on 16 vCPUs (AMD EPYC).", "anneals by molecular dynamics, and relaxations with a learned potential, and not DFT (67 atoms): 91 s on one shared H100.", "relaxations with a learned potential, and not DFT, 2 runs (67 to 76 atoms): 1 to 3 s each on one shared H100.", "rev-vdW-DF2 relaxation of a slab in our DFT code, 10 runs (67 to 76 atoms): 32 to 228 s each on 16 vCPUs (AMD EPYC, Intel Xeon).", "rev-vdW-DF2 single point on a slab in our DFT code, with a search for lower electronic states, 4 runs (67 to 76 atoms): 77 to 614 s each on 16 vCPUs (AMD EPYC, Intel Xeon).", "a search for a fragment's poses with the learned potential PET-MAD (73 atoms): 544 s on 16 vCPUs (AMD EPYC).", "a search for a fragment's poses among spectators with the learned potential PET-MAD (76 atoms): 318 s on 16 vCPUs (AMD EPYC).", "r²SCAN+rVV10 single point on a slab in our DFT code, with a search for lower electronic states, 2 runs (67 to 76 atoms): 422 to 467 s each on 16 vCPUs (Intel Xeon).", "optB88-vdW single point on a slab in our DFT code, with a search for lower electronic states, 2 runs (67 to 76 atoms): 42 to 50 s each on 16 vCPUs (AMD EPYC).", "RPBE single point on a slab in our DFT code, with a search for lower electronic states, 2 runs (67 to 76 atoms): 52 to 108 s each on 16 vCPUs (AMD EPYC, Intel Xeon).", "rev-vdW-DF2 force constants of an adsorbate by finite differences in our DFT code, 2 runs (76 atoms): 431 to 628 s each on 16 vCPUs (AMD EPYC, Intel Xeon)."]}